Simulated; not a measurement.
{"formula": "CuMn2S4", "space_group": "Fd-3m", "property": "electric field gradients and quadrupole couplings", "method": {"name": "r²SCAN", "program": "dft", "known_error": "In our tests on 74 crystals, none a known magnet or with a U, 83 quadrupole couplings lay typically 10% from the measured ones, but small ones can be far off, and in four salts with nearly degenerate d orbitals Fe's Mössbauer splittings were mostly 1.6 to 3 times too large."}, "notes": ["The gradients are for atoms at rest. Vzz is the tensor's principal value of largest size. A coupling is the size of eQVzz/h, for the isotope's tabulated quadrupole moment Q (Stone, IAEA, INDC(NDS)-0833, 2021).", "The gradients are those of the magnetic state, whose order, uneven filling of the orbitals or slight distortion can give a site a gradient or an asymmetry that the structure's symmetry forbids. Where it makes a site's atoms differ, the largest is given. An NQR line leaves out the hyperfine field of that order, which would split it.", "The remaining notes are on the crystal's structure and ground state.", "Without a U, r²SCAN can turn an insulating sulfide or selenide with moments into a metal, as r²SCAN did GaV₄S₈ in our tests, though most such metals had no gap in HSE06 either.", "r²SCAN can give a metal moments that are too large, or that the real one lacks, and can choose the wrong order."], "caution": "Some of these results are doubtful; see the notes after them.", "structure": {"origin_choice": 2, "cell": {"a": 9.895}, "sites": [["Cu", "8a", 0.125, 0.125, 0.125], ["Mn", "16d", 0.5, 0.5, 0.5], ["S", "32e", 0.2568, 0.2568, 0.2568]], "relaxed_in": "r²SCAN", "starting_structure": "a calculated one, made by putting other elements into a structure from the Materials Project or the Crystallography Open Database and relaxing it with the learned potential PET-OMat"}, "values": {"sites": {"Cu": {"Vzz_1e21_V_per_m2": 0.0}, "Mn": {"Vzz_1e21_V_per_m2": -0.13, "asymmetry": 0.0, "Vzz_axis": "along ⟨111⟩", "isotope": "55Mn", "quadrupole_coupling_size_MHz": 1.0, "highest_NQR_line_MHz": 0.301}, "S": {"Vzz_1e21_V_per_m2": 0.76, "asymmetry": 0.0, "isotope": "33S", "quadrupole_coupling_size_MHz": 1.28, "highest_NQR_line_MHz": 0.639}}}, "ground_state": {"method": "r²SCAN", "program": "dft", "energy_above_hull_meV_per_atom": 0, "magnetic_order": "ferromagnetic"}, "notes_on_the_results": {"notes": ["At Mn, a coarser mesh of k-points changes the gradient by 8%.", "Among the atoms of Mn, Vzz lies along 4 different directions.", "By Löwdin's projections, Mn's d orbitals hold 5.35 electrons, and dxy + dx²−y² − (dxz + dyz)/2 − dz² is −0.01, with z along the axis of Vzz. These counts move charge from anions to cations, so they compare only between sites with like neighbours, and to about 0.03 electron. A positive imbalance makes Vzz more positive, but uneven p orbitals, which aren't counted, often outweigh it.", "At S, a coarser mesh of k-points may change the gradient by up to a quarter, or by 0.04 × 10²¹ V/m² where it is small."]}, "run_times": {"this_property": ["r²SCAN single point with electric field gradients (14 atoms, 9×9×9 k-mesh, spin-polarised): 25 s on 16 vCPUs (AMD EPYC).", "r²SCAN single point with electric field gradients (14 atoms, 7×7×7 k-mesh, spin-polarised): 46 s on 4 vCPUs (AMD EPYC).", "r²SCAN single point (14 atoms, 7×7×7 k-mesh, spin-polarised): 47 s on 4 vCPUs (AMD EPYC).", "Together these used 13 vCPU-minutes."]}}